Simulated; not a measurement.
{"material": "amorphous SiO₂/largely crystalline HfO₂ with an oxide layer of 50% Be and 50% Ho, at 10.9×10¹⁴ cations/cm²", "family": "thinner and thicker dipole layers between amorphous silica and largely crystalline hafnia", "design": {"dopant": "Ho", "codopant": "Be", "share": 50, "cations": 12}, "added_cations_1e14_per_cm2": {"Be": 5.44, "Ho": 5.44}, "method": "Learned potentials made this structure. NEP89 quenched the two films, and PET-MAD relaxed them, and then, with every mass set to 25 u, melted the middle of the stack at 5000 K, held it at 3200 K for 4.5 ps, cooled it to 1400 K in 9 ps and then to 100 K, and relaxed it. r²SCAN in our DFT code at 500 eV (PAW, Γ point, dipole correction) then relaxed it for up to 12 steps, towards 0.12 eV/Å. Atoms tagged 0 stayed where the potentials put them, and those tagged 2 moved as one body. The undoped stacks' and crystalline oxides' values were calculated beforehand in our DFT code, with the same PAW files. A threshold shift is the vacuum step of a blank, which is the same stack with a layer of HfO₂, less this stack's. The learned potential is poor for open 4f shells, so it melted Y in place of Ho, and only the DFT relaxation tells the two apart. There Ho is trivalent, with its 4f electrons held in the core, so their levels are left out of the gap. The blank's layer has as many cations as this one. What HSE06 adds to the blank is taken from a blank with eight. No cell was tested for whether bonds still join the silica to the hafnia.", "check_against_measurements": "At this dose the method failed its check. With La, Al and Y, mean shifts from the blank were 0.37 V off, where predicting no shift gives 0.29, though the three came out in the measured order. From the stack with no layer, which wasn't the check's zero, they were 0.20 V off. The measured values were interpolated or scaled from other doses, and the other elements and quantities are unchecked at this one. No measured shift was compared for Be. No measured shift was compared for Ho.", "limits": "There is no silicon channel, gate metal or fixed charge, and the layer was put at the interface by hand. The potentials have no explicit long-range electrostatics. PET-MAD's energies favour large dipoles more than r²SCAN's do, so it probably exaggerates differences between layers. The slab's free faces can set its gap. The melt's height is fixed by an assumed volume for each oxide, which the added thickness mostly repeats.", "note": "This is one small glass. Its step scatters from glass to glass by 0.6 to 1.2 V, depending on the layer, so only the mean of many is a prediction. A state's shares are as our DFT code divides it among the atoms, and another division would give other shares.", "caution": "Some of these results are doubtful; see the notes after them.", "zero_of_the_shifts": "The blank only adds HfO₂ to HfO₂, which should shift nothing, yet its vacuum step lies 0.41 ± 0.05 V from that of the stack with no layer, for an unknown cause. So the zero of these shifts is unsure by about that much, and those from the blank were mostly more negative than the measured ones. This layer's mean shift is negative from the blank and positive from the stack with no layer, so the calculation doesn't show which way it moves a threshold.", "threshold_shift_of_all_cells_V": {"mean": -0.375, "standard_error": 0.075, "cells": 128, "mean_from_the_stack_with_no_layer": 0.035}, "r2SCAN": {"vacuum_step_hafnia_less_silica_eV": -3.25, "slab_gap_eV": 2.464, "highest_filled_state_shares": {"O": 0.95, "Si": 0.03, "Hf": 0.0, "Be": 0.0, "Ho": 0.02}, "lowest_empty_state_shares": {"O": 0.39, "Si": 0.0, "Hf": 0.61, "Be": 0.0, "Ho": 0.0}, "threshold_shift_V": 1.421, "largest_force_left_eV_per_angstrom": 0.109, "dopants": {"Be": {"effective_coordination_number": 3.19, "oxygen_bond_angstrom": 1.592, "share_of_its_oxygens_on_Si": 0.53, "share_of_its_oxygens_on_Hf": 0.29}, "Ho": {"effective_coordination_number": 5.18, "oxygen_bond_angstrom": 2.242, "share_of_its_oxygens_on_Si": 0.69, "share_of_its_oxygens_on_Hf": 0.27}}, "Si_O_Si_bridges": 36, "oxygens_on_one_Si": 24, "O_O_bonds": 0}, "structure_from_the_learned_potentials": {"cell_angstrom": [10.5, 10.5, 29.0], "elements": "O Si O O O O Si O O O Si O O O Si O O Si O Si O Si O O O Si O Si Si O Si Si O O O O Si O O O O O Si O O O O O Si Si Si Si O O O O O O O O Si O O Si Si Si O O Si O Si O O Hf O Hf Hf Hf Hf O Hf O Hf Hf O O Hf O Hf O Hf O Hf O O Hf O O O Hf O Hf O O O O O O O O O O Hf O O O O O O O O O O O Hf Hf Hf O Hf O O Hf O O O O Hf O Hf O Hf O O O Be O Be Be O O O Ho Ho Ho O O Ho O O Be Be O O Ho Be O Ho O O O O", "tags": "010100001001101001000101011101000010001111011110110101011011111010010011112211221221121212112222111112212221122121222111122212211112121112222121111111111111111111111111111", "positions_angstrom": [[2.121, 7.28, 5.155], [6.891, 9.513, 9.566], [10.264, 1.556, 7.89], [3.908, 0.309, 12.37], [2.691, 8.242, 7.644], [8.355, 8.876, 6.709], [4.831, 10.38, 6.038], [0.05, 10.174, 5.929], [7.099, 4.464, 13.298], [6.27, 8.581, 8.277], [0.687, 0.964, 6.666], [2.877, 8.814, 11.088], [1.474, 2.492, 9.792], [10.127, 7.461, 5.526], [1.84, 7.602, 11.29], [0.096, 8.623, 7.942], [5.405, 4.219, 6.305], [5.732, 5.461, 10.059], [1.073, 3.748, 7.495], [0.381, 2.865, 8.649], [3.674, 9.359, 5.46], [9.304, 3.61, 11.063], [3.021, 3.514, 5.632], [6.326, 8.937, 11.119], [0.8, 4.905, 5.171], [5.08, 8.883, 15.245], [5.513, 3.515, 15.455], [10.11, 6.932, 15.277], [0.868, 6.426, 5.738], [4.375, 5.368, 10.908], [1.425, 3.586, 5.919], [3.498, 0.993, 8.261], [4.831, 1.484, 5.564], [4.603, 10.494, 7.631], [8.078, 2.644, 11.641], [6.742, 6.724, 6.548], [9.913, 8.779, 6.479], [4.023, 2.496, 7.863], [3.366, 0.638, 9.826], [5.994, 7.063, 13.033], [3.845, 4.579, 13.402], [6.646, 4.197, 10.471], [6.857, 8.356, 6.791], [6.732, 6.645, 10.468], [2.6, 6.618, 12.306], [9.67, 3.609, 9.491], [7.421, 5.65, 16.267], [1.055, 6.288, 7.357], [3.224, 5.174, 12.017], [4.671, 3.787, 16.796], [1.317, 7.613, 8.247], [6.88, 7.545, 11.808], [0.813, 2.128, 5.516], [0.362, 7.788, 11.958], [2.126, 0.716, 7.409], [5.392, 2.675, 12.066], [10.444, 2.665, 11.844], [6.137, 9.443, 5.795], [8.486, 9.488, 9.812], [1.474, 7.132, 9.766], [2.796, 10.436, 11.207], [9.295, 5.025, 11.843], [2.353, 2.25, 12.625], [5.452, 5.758, 6.918], [6.723, 3.565, 11.967], [3.242, 7.932, 6.127], [4.287, 6.706, 6.311], [6.326, 0.492, 9.803], [4.372, 2.923, 6.32], [5.309, 5.519, 8.525], [1.545, 2.82, 11.401], [5.656, 4.276, 18.107], [3.754, 8.057, 14.777], [7.592, 5.568, 18.267], [2.421, 3.398, 21.824], [4.172, 4.812, 22.31], [4.104, 6.003, 18.552], [9.396, 3.006, 19.558], [4.171, 10.059, 22.323], [5.926, 5.924, 22.03], [5.793, 8.577, 19.759], [9.42, 3.394, 21.828], [0.671, 4.809, 22.31], [2.478, 8.685, 19.651], [2.293, 4.932, 18.44], [2.421, 0.672, 22.027], [9.551, 8.68, 19.65], [4.17, 8.685, 23.795], [2.362, 8.801, 16.062], [7.667, 3.437, 23.783], [4.32, 0.665, 18.073], [4.104, 5.312, 16.552], [9.422, 2.143, 23.412], [2.421, 8.646, 21.84], [4.168, 3.44, 23.781], [0.672, 10.058, 22.323], [2.387, 10.395, 18.427], [8.903, 6.975, 18.826], [9.397, 4.522, 18.231], [0.428, 5.816, 18.486], [7.752, 0.476, 16.053], [7.673, 4.81, 22.313], [0.671, 6.244, 23.841], [7.686, 9.516, 20.114], [4.172, 1.001, 23.84], [5.918, 3.4, 21.826], [5.919, 8.647, 21.84], [0.573, 4.475, 20.196], [9.404, 9.821, 18.039], [0.672, 1.0, 23.842], [0.674, 3.438, 23.781], [5.94, 9.824, 18.214], [2.422, 7.391, 23.419], [2.811, 7.71, 17.796], [7.677, 6.244, 23.844], [9.421, 0.667, 22.032], [5.924, 0.672, 22.03], [0.794, 7.461, 19.618], [1.333, 10.424, 15.919], [7.696, 1.808, 19.986], [4.243, 9.969, 16.26], [9.423, 5.922, 22.026], [9.42, 8.643, 21.839], [4.171, 6.245, 23.839], [5.952, 2.967, 19.749], [7.67, 10.057, 22.325], [5.922, 2.148, 23.411], [8.805, 7.891, 15.664], [2.423, 3.37, 19.743], [7.54, 4.422, 20.038], [6.049, 1.803, 18.004], [2.422, 2.148, 23.409], [4.23, 9.897, 20.129], [2.42, 5.924, 22.025], [9.276, 3.238, 14.123], [6.034, 7.744, 15.901], [7.726, 0.534, 18.221], [7.672, 0.998, 23.845], [9.423, 7.39, 23.419], [0.672, 8.685, 23.795], [5.923, 7.393, 23.421], [4.183, 4.612, 20.164], [7.667, 8.684, 23.797], [6.072, 6.861, 18.703], [7.463, 7.207, 15.924], [9.48, 0.492, 13.443], [6.811, 0.334, 14.823], [9.652, 2.027, 13.206], [0.218, 6.153, 16.552], [4.044, 2.056, 19.686], [1.97, 4.386, 11.366], [4.117, 2.32, 13.749], [7.678, 2.807, 15.486], [5.989, 0.486, 11.94], [8.438, 7.772, 12.217], [5.976, 9.72, 14.215], [5.377, 5.768, 14.549], [1.21, 0.186, 11.335], [3.683, 2.536, 17.086], [9.643, 6.746, 12.41], [8.925, 4.675, 13.442], [0.694, 9.951, 20.189], [0.838, 2.04, 19.378], [9.788, 9.692, 11.514], [1.182, 0.557, 19.167], [0.71, 8.11, 15.002], [9.813, 10.008, 15.461], [6.567, 1.591, 14.044], [4.018, 7.391, 20.024], [8.85, 2.152, 17.763], [9.678, 6.06, 13.973]]}, "structure_after_r2SCAN": {"cell_angstrom": [10.5, 10.5, 29.0], "elements": "O Si O O O O Si O O O Si O O O Si O O Si O Si O Si O O O Si O Si Si O Si Si O O O O Si O O O O O Si O O O O O Si Si Si Si O O O O O O O O Si O O Si Si Si O O Si O Si O O Hf O Hf Hf Hf Hf O Hf O Hf Hf O O Hf O Hf O Hf O Hf O O Hf O O O Hf O Hf O O O O O O O O O O Hf O O O O O O O O O O O Hf Hf Hf O Hf O O Hf O O O O Hf O Hf O Hf O O O Be O Be Be O O O Ho Ho Ho O O Ho O O Be Be O O Ho Be O Ho O O O O", "tags": "010100001001101001000101011101000010001111011110110101011011111010010011112211221221121212112222111112212221122121222111122212211112121112222121111111111111111111111111111", "positions_angstrom": [[2.121, 7.28, 5.155], [6.865, 9.586, 9.481], [10.264, 1.556, 7.89], [3.693, 0.416, 12.342], [2.691, 8.242, 7.644], [8.355, 8.876, 6.709], [4.831, 10.38, 6.038], [0.05, 10.174, 5.929], [6.883, 4.479, 13.21], [6.27, 8.581, 8.277], [0.687, 0.964, 6.666], [2.755, 8.845, 11.111], [1.426, 2.476, 9.815], [10.127, 7.461, 5.526], [1.721, 7.626, 11.266], [0.096, 8.623, 7.942], [5.405, 4.219, 6.305], [5.655, 5.542, 10.051], [1.073, 3.748, 7.495], [0.381, 2.865, 8.649], [3.674, 9.359, 5.46], [9.135, 3.662, 10.93], [3.021, 3.514, 5.632], [6.255, 9.054, 11.035], [0.8, 4.905, 5.171], [4.748, 9.024, 14.909], [5.25, 3.53, 15.262], [9.754, 7.072, 15.046], [0.868, 6.426, 5.738], [4.28, 5.482, 10.877], [1.425, 3.586, 5.919], [3.498, 0.993, 8.261], [4.831, 1.484, 5.564], [4.603, 10.494, 7.631], [7.924, 2.675, 11.547], [6.742, 6.724, 6.548], [9.913, 8.779, 6.479], [4.023, 2.496, 7.863], [3.349, 0.63, 9.832], [5.871, 7.182, 12.97], [3.705, 4.587, 13.286], [6.578, 4.278, 10.418], [6.857, 8.356, 6.791], [6.64, 6.728, 10.45], [2.445, 6.637, 12.303], [9.614, 3.634, 9.399], [7.027, 5.806, 15.972], [1.055, 6.288, 7.357], [3.09, 5.223, 11.928], [4.327, 3.866, 16.52], [1.317, 7.613, 8.247], [6.762, 7.668, 11.749], [0.813, 2.128, 5.516], [0.212, 7.808, 11.843], [2.126, 0.716, 7.409], [5.168, 2.754, 11.855], [10.266, 2.746, 11.755], [6.137, 9.443, 5.795], [8.45, 9.549, 9.725], [1.474, 7.103, 9.753], [2.636, 10.461, 11.165], [9.089, 5.082, 11.699], [2.072, 2.324, 12.698], [5.452, 5.758, 6.918], [6.551, 3.573, 11.869], [3.242, 7.932, 6.127], [4.287, 6.706, 6.311], [6.295, 0.57, 9.661], [4.372, 2.923, 6.32], [5.309, 5.519, 8.525], [1.382, 2.878, 11.4], [5.295, 4.355, 17.827], [3.397, 8.273, 14.424], [7.176, 5.657, 17.959], [1.99, 3.469, 21.473], [3.74, 4.883, 21.958], [3.676, 6.116, 18.212], [8.985, 3.085, 19.208], [3.74, 10.13, 21.972], [5.494, 5.995, 21.678], [5.365, 8.662, 19.413], [8.988, 3.466, 21.477], [0.24, 4.881, 21.958], [2.062, 8.79, 19.293], [1.876, 5.038, 18.107], [1.989, 0.743, 21.676], [9.14, 8.765, 19.318], [3.738, 8.757, 23.444], [2.022, 8.982, 15.717], [7.236, 3.508, 23.431], [3.912, 0.765, 17.733], [3.78, 5.39, 16.24], [8.99, 2.215, 23.06], [1.989, 8.717, 21.488], [3.736, 3.511, 23.429], [0.241, 10.129, 21.972], [1.976, 10.502, 18.085], [8.485, 7.063, 18.529], [8.972, 4.614, 17.901], [0.003, 5.901, 18.205], [7.417, 0.537, 15.798], [7.242, 4.881, 21.962], [0.239, 6.315, 23.489], [7.265, 9.595, 19.769], [3.74, 1.072, 23.489], [5.487, 3.471, 21.474], [5.487, 8.718, 21.489], [0.158, 4.541, 19.866], [9.052, 9.943, 17.738], [0.24, 1.071, 23.49], [0.242, 3.51, 23.429], [5.52, 9.906, 17.886], [1.99, 7.462, 23.068], [2.451, 7.85, 17.449], [7.245, 6.315, 23.492], [8.99, 0.738, 21.681], [5.492, 0.744, 21.678], [0.387, 7.569, 19.282], [0.988, 10.593, 15.623], [7.302, 1.876, 19.672], [3.916, 10.175, 15.896], [8.991, 5.993, 21.674], [8.988, 8.715, 21.487], [3.74, 6.316, 23.488], [5.56, 3.028, 19.427], [7.238, 10.129, 21.974], [5.49, 2.219, 23.059], [8.443, 8.019, 15.407], [2.024, 3.447, 19.371], [7.134, 4.5, 19.732], [5.647, 1.87, 17.708], [1.991, 2.22, 23.058], [3.806, 9.986, 19.796], [1.988, 5.995, 21.673], [9.054, 3.306, 13.993], [5.635, 7.894, 15.671], [7.312, 0.594, 17.905], [7.24, 1.07, 23.494], [8.991, 7.461, 23.068], [0.24, 8.756, 23.444], [5.492, 7.464, 23.07], [3.741, 4.712, 19.825], [7.235, 8.755, 23.445], [5.658, 6.934, 18.42], [7.074, 7.378, 15.635], [9.207, 0.567, 13.273], [6.56, 0.411, 14.524], [9.401, 2.108, 13.04], [-0.149, 6.301, 16.317], [3.641, 2.151, 19.385], [1.854, 4.424, 11.28], [3.945, 2.365, 13.592], [7.414, 2.866, 15.255], [5.733, 0.588, 11.705], [8.316, 7.883, 12.152], [5.731, 9.808, 13.919], [5.206, 5.786, 14.355], [1.056, 0.211, 11.26], [3.288, 2.664, 16.83], [9.465, 6.786, 12.244], [8.717, 4.73, 13.296], [0.279, 10.054, 19.849], [0.422, 2.126, 19.012], [9.646, 9.728, 11.442], [0.733, 0.638, 18.782], [0.342, 8.258, 14.77], [9.484, 10.123, 15.233], [6.371, 1.684, 13.77], [3.584, 7.491, 19.692], [8.411, 2.252, 17.439], [9.425, 6.12, 13.794]]}, "notes_on_the_results": {"known_limit": "Where our DFT code holds a lanthanide's 4f shell in the core, it uses pslibrary's PAW files with an added f projector. That projector was set by agreement with VASP, so a repeat in VASP isn't wholly independent. "}, "run_times": ["melt and quench of 2 cells with the learned potential PET-MAD, 64 runs (171 atoms): 2,297 to 5,352 s each on 4 vCPUs (AMD EPYC, Intel Xeon).", "r²SCAN relaxation in our DFT code, 128 runs (171 atoms): 134 to 730 s each on 16 vCPUs (AMD EPYC, Intel Xeon).", "HSE06 single point in our DFT code, 4 runs (171 atoms): 404 to 484 s each on 16 vCPUs (AMD EPYC)."]}